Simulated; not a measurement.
{"formula": "Ba4NTe2", "space_group": "I4/mmm", "property": "relaxed structure and formation energy", "method": {"name": "r²SCAN+rVV10", "program": "dft"}, "notes": ["A learned potential took the relaxation's first steps, and DFT finished it. No distortion of lower symmetry was looked for, except any that an order of spins or orbitals brings, so the crystal may be unstable against one.", "The values with spin–orbit coupling rest on a further run, with no atom moved. All the others leave it out.", "The hull is built from a list of measured and predicted phases of these elements, in the same method. Most of those were relaxed by a learned potential and then loosely by DFT, which in a few left the potential's cell as it was.", "The states at the Fermi level are averaged over about 0.1 eV.", "A label such as Ba1 counts that element's sites, in the structure's order.", "The formation energy is relative to bcc Ba, N₂ molecules and trigonal Te.", "Our list of phases has no other structure of this formula, so none was compared."], "values": {"formation_energy_eV_per_atom": -1.406, "energy_above_hull_meV_per_atom": 89, "cohesive_energy_eV_per_atom": 4.08, "band_gap_eV": 0.0, "states_at_fermi_level_per_eV_per_atom": 0.49, "unenhanced_sommerfeld_coefficient_mJ_per_K2_per_mol_of_atoms": 1.16, "density_g_per_cm3": 5.34, "volume_Å3_per_atom": 36.35, "magnetic_order": "none", "formation_energy_with_spin_orbit_eV_per_atom": -1.403, "band_gap_with_spin_orbit_eV": 0.0, "states_at_fermi_level_with_spin_orbit_per_eV_per_atom": 0.5, "dimensions_of_bonding": 3, "is_polar": false, "nearest_neighbours_Å": {"Ba–N": 2.7, "Ba–Te": 3.53}, "neighbours": {"Ba1": "2 N at 2.70 Å (180° apart) and 4 Te at 3.63 Å [BaN₂Te₄ octahedron, angles 84 to 96°]", "Ba2": "1 N at 2.76 Å and 5 Te (1 at 3.53 and 4 at 3.84 Å) [BaNTe₅ octahedron, angles 85 to 95°]", "N": "6 Ba (4 at 2.70 and 2 at 2.76 Å)", "Te": "9 Ba (1 at 3.53, 4 at 3.63 and 4 at 3.84 Å)"}, "shortest_distances_of_other_pairs_Å": {"Ba–Ba": 3.82}, "lowest_mixture_of_other_formulas": [{"formula": "Ba6N2Te3", "space_group": "R-3c", "share_of_atoms": 0.786, "formation_energy_eV_per_atom": -1.518, "structure_is_by_analogy": true}, {"formula": "BaTe", "space_group": "Fm-3m", "share_of_atoms": 0.143, "formation_energy_eV_per_atom": -2.114, "structure_is_from": "the Materials Project"}, {"formula": "Ba", "share_of_atoms": 0.071}], "energy_above_that_mixture_meV_per_atom": 89}, "structure": {"cell": {"a": 5.403, "c": 17.432}, "sites": [["Ba", "4c", 0, 0.5, 0], ["Ba", "4e", 0, 0, 0.1585], ["N", "2a", 0, 0, 0], ["Te", "4e", 0, 0, 0.3608]], "relaxed_in": "r²SCAN+rVV10", "before_relaxation": {"source": "a calculated one from the Alexandria database", "space_group": "I4/mmm", "cell": {"a": 5.52, "c": 17.565}, "sites": [["Ba", "4c", 0, 0.5, 0], ["Ba", "4e", 0, 0, 0.159], ["N", "2a", 0, 0, 0], ["Te", "4e", 0, 0, 0.3619]]}}, "notes_on_the_results": {"notes": ["Through its 2 N and 4 Te, Ba1 shares faces with 8 Ba, edges with 2 Ba, and corners with 14 Ba (Ba–N/Te–Ba 126 to 180°). Through its 1 N and 5 Te, Ba2 shares faces with 4 Ba, edges with 8 Ba, and corners with 17 Ba (Ba–N/Te–Ba 126 to 180°).", "No moments survive from a start with parallel spins."], "on_the_method": {"known_error": "On compounds with a large volume per atom in our tests, it missed measured formation enthalpies by 0.06 eV per atom and volumes by 1.7% on average. Its competing phases and elements may have used any of our builds. Put on one zero, their energies agreed within 0.13 meV per atom in nine of ten, but about one magnetic run in fifty ended in another state."}}, "run_times": {"relaxation_and_ground_state": ["The learned potential PET-MAD, first guess at the structure, which DFT may not use (7 atoms): 13 s on 4 vCPUs (AMD EPYC).", "r²SCAN+rVV10 single point, 3 runs (7 atoms): from 6 s (147 k-points, light settings) to 11 s (147 k-points, spin-polarised, light settings) on 4 vCPUs (Intel Xeon), summing to 25 s.", "r²SCAN+rVV10 relaxation, 2 runs (7 atoms, 5 steps): 7 s (147 k-points) and 11 s (392 k-points) on 16 vCPUs (AMD EPYC).", "r²SCAN+rVV10 single point with band energies (7 atoms, 200 k-points, bands at 87 k-points): 6 s on 16 vCPUs (AMD EPYC).", "r²SCAN+rVV10 single point with density of states (7 atoms, 72 k-points, 576-point k-mesh for the density of states): 14 s on 4 vCPUs (Intel Xeon).", "r²SCAN+rVV10+SOC single point with density of states (7 atoms, 72 k-points, 576-point k-mesh for the density of states): 14 s on 16 vCPUs (AMD EPYC).", "Together these used 14 vCPU-minutes."]}}